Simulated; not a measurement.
{"formula": "La6As5Te", "space_group": "C2/m", "property": "surface energy and work function", "of": {"face": "(1 0 -1)", "termination": "La, with La4As5Te at 0.11 Å beneath it as cut"}, "method": {"name": "r²SCAN+rVV10 on a slab", "program": "dft", "known_error": "In our r²SCAN tests, work functions were 0.2 eV too low on average and up to 0.7 (37 faces of 16 crystals), and five elements' mean surface energies within 21% of measurement; compounds' are untested."}, "notes": ["The surface stress is rough: in our test on one face of a metal, it went from 0.8 to 1.9 N/m with the mesh and the thickness.", "The cut breaks 8.6 La–As (3.00 to 3.13 Å) and 1.7 La–Te (3.22 Å) bonds per nm², for the two new faces together.", "The slab is bare and stoichiometric. A learned potential (PET-OMat) chose its cut and starting positions, from which r²SCAN+rVV10 relaxed it. A reconstruction may have been missed, and no other thickness was tried.", "The values leave out spin–orbit coupling."], "structure": {"cell": {"a": 7.621, "b": 13.199, "c": 7.614, "beta": 109.51}, "sites": [["La", "4i", 0.2395, 0, 0.7574], ["La", "8j", 0.2409, 0.1733, 0.2432], ["As", "2a", 0, 0, 0], ["As", "4g", 0, 0.3368, 0], ["As", "4h", 0, 0.1672, 0.5], ["Te", "2d", 0, 0.5, 0.5]], "relaxed_in": "r²SCAN+rVV10", "starting_structure": "a calculated one from the Alexandria database", "slab": {"atoms": 48, "thickness_A": 12.4, "surface_cell": {"a": 8.79, "b": 13.2, "gamma": 90.0}}}, "values": {"surface_energy_J_per_m2": 0.75, "work_function_eV": 3.2, "tensile_surface_stress_averaged_over_directions_N_per_m": 1.1, "outer_atoms_move_out_from_slab_middle_A": {"La": -0.09}}, "ground_state": {"method": "r²SCAN+rVV10", "program": "dft", "energy_above_hull_meV_per_atom": 0, "magnetic_order": "none"}, "run_times": {"this_property": ["The learned potential PET-OMat, first guess at the structure, which DFT may not use (12 atoms): 8 s on 4 vCPUs (AMD EPYC).", "The learned potential PET-OMat, screening and relaxations of candidate slabs, 3 runs (at most 112 atoms): from 42 s (1 face) to 2.9 min (17 faces) on 16 vCPUs, summing to 4.3 min.", "r²SCAN+rVV10 relaxation in a fixed cell, 3 runs (cell with vacuum, 4 steps): from 74 s (24 atoms, 25 k-points) to 2.3 min (48 atoms, 15 k-points) on 16 vCPUs (Intel Xeon), summing to 5.5 min.", "r²SCAN+rVV10 single point, 6 runs: from 1.9 min (12 atoms, 735 k-points) to 2.4 min (12 atoms, 640 k-points) on 16 vCPUs (Intel Xeon), summing to 13 min.", "Together these used 6.2 vCPU-hours.", "These runs were for 3 cuts of its faces together."]}}